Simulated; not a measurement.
{"material": "amorphous Al₅₈Si₄₂ oxynitride with 37% N", "family": "silicate glasses and oxynitrides", "design": {"base": "Al", "second": "Si", "second_percent": 42, "third": null, "third_percent": 0, "fourth": null, "fourth_percent": 0, "nitrogen": 37}, "nominal_atomic_percent": {"Al": 23.74, "N": 21.85, "O": 37.21, "Si": 17.19}, "method": "The learned potential PET-MAD-S 1.6 cooled 6 melts of about 99 atoms (starting temperature 3700 to 4300 K) at 82 to 96 K/ps, with its pressure corrected to DFT's, to 45% of their starting temperature, and then to 300 K in a few ps. r²SCAN+rVV10 then relaxed each glass's atoms and volume at 0 K. Springs kept the hot anions from pairing. So fast a quench leaves more disorder than a real glass has, and the composition may really crystallise or unmix. VASP then calculated the cells in r²SCAN+rVV10 at one k-point, without spin. A cell counts as relaxed if no force is over 0.15 eV/Å. A learned potential proposes how the ions follow a strain or a field, and directions in which it slides are pinned. That can leave one cell's modulus a fifth too high. The moduli are Voigt's averages, an upper bound. Neighbours are counted within 1.32 times the cation's usual distance to its three nearest anions, and their means are over the cations. The mean bond length averages each kind of bond's median. The formation energy is from the elements' crystals and molecules, whose runs had their own cutoff and k-meshes, with no correction. The electrons' responses are plain r²SCAN's. The spectrum is of independent electrons on a finer mesh, with the empty bands raised by HSE06's shift. Tauc's line is fitted where α is 30,000 to 200,000 per cm, and no gap is given where it ends well below the cells' lowest transitions. The index is at 633 nm, from ε∞ in a finite field, with that spectrum's dispersion.", "check_against_measurements": {"summary": "Against measurements on dense films and bulk glasses of oxides and oxynitrides, this method's mean error, and its root-mean-square error in a change, were: density 1% low and 5% (45 cases); Young's modulus 18% low and 21% (29 cases); index 1% high and 3% (34 cases); dielectric constant κ 3% low and 37% (76 cases); Tauc gap 13% low and 23% (31 cases, and 1 with no value). Over amorphous materials of all sorts, they were 1% high and 2% for 50 bond lengths, and 1% high and 13% for 53 coordination numbers. No formation energy or thermal conductivity was compared.", "properties": {"density": {"bar": "met", "least_change_taken_as_resolved": "12%"}, "Young's modulus": {"bar": "missed, with an error in a change of 21% (23% among films), against a bar of 11% and 64% for predicting no change", "least_change_taken_as_resolved": "26%"}, "refractive index": {"bar": "missed, with an error in a change of 4.1% among films, against a bar of 3.5% and 19% for predicting no change", "least_change_taken_as_resolved": "7%"}, "dielectric constant κ": {"bar": "missed, with an error in a change of 37% (45% among films), against a bar of 15% and 90% for predicting no change", "least_change_taken_as_resolved": "45%"}, "Tauc gap": {"bar": "missed, with an error in a change of 23%, against a bar of 9% and 39% for predicting no change", "least_change_taken_as_resolved": "26%"}, "mean bond length": {"bar": "missed, with an error in a change of 2.7% among films, against a bar of 2% and 22% for predicting no change", "least_change_taken_as_resolved": "4%"}, "mean coordination number": {"bar": "missed, with an error in a change of 13% (15% among films), against a bar of 10% and 69% for predicting no change", "least_change_taken_as_resolved": "17%"}}}, "density_g_per_cm3": {"mean": 2.986, "standard_error": 0.02, "cells": 6}, "youngs_modulus_gpa": {"mean": 162.529, "standard_error": 5.23, "cells": 6}, "refractive_index": {"mean": 1.789, "standard_error": 0.006, "cells": 4}, "static_dielectric_constant": {"mean": 8.498, "standard_error": 0.292, "cells": 4}, "tauc_gap_ev": {"mean": 5.181, "standard_error": 0.018, "cells": 4}, "mean_coordination": {"mean": 4.205, "standard_error": 0.015, "cells": 6}, "mean_bond_length_angstrom": {"mean": 1.782, "standard_error": 0.002, "cells": 6}, "formation_energy_ev_per_atom": {"mean": -2.339, "standard_error": 0.007, "cells": 6}, "reuss_lower_bound_on_youngs_modulus_gpa": 153.544, "neighbours": {"Al": {"N": {"number": 1.585, "median_distance_angstrom": 1.89}, "O": {"number": 2.761, "median_distance_angstrom": 1.823}}, "N": {"Al": {"number": 1.731, "median_distance_angstrom": 1.89}, "Si": {"number": 1.608, "median_distance_angstrom": 1.712}}, "O": {"Al": {"number": 1.766, "median_distance_angstrom": 1.823}, "Si": {"number": 0.901, "median_distance_angstrom": 1.651}}, "Si": {"N": {"number": 2.049, "median_distance_angstrom": 1.712}, "O": {"number": 1.961, "median_distance_angstrom": 1.651}}}, "spectrum": {"note": "Near and below the gap it includes the defect states that so fast a quench leaves.", "photon_energy_ev": [4.2, 4.7, 5.2, 5.7, 6.2, 6.7, 7.2, 7.7, 8.2], "epsilon_2": [0.004, 0.018, 0.051, 0.146, 0.283, 0.512, 0.891, 1.329, 1.78]}, "notes_on_the_results": {"remarks": ["HSE06's highest filled and lowest empty levels at Γ, which may be a defect's, lie 4.21, 4.64, 4.51, 4.43 eV apart in the cells. It puts the six levels on each side of the gap 0.94 eV further apart, on average, than r²SCAN does.", "Tauc's line is fitted to the cells' mean r²SCAN spectrum of independent electrons, raised by that much, where α is 30,000 to 200,000 cm⁻¹. α first reaches 10,000 cm⁻¹ at 5.30 eV and 100,000 cm⁻¹ at 6.85 eV.", "The cells' own indices are 1.799, 1.786, 1.774, 1.797, and those cells' mean density is 3.000 g/cm³."]}, "run_times": ["melt and quench on the learned potential PET-MAD-S 1.6 (with VASP's single points, to correct its pressure), 6 runs (98 to 100 atoms): 4,850 to 7,965 s each on 4 vCPUs (AMD EPYC, Intel Xeon).", "r²SCAN+rVV10 relaxation in VASP, 6 runs (98 to 100 atoms): 240 to 401 s each on 16 vCPUs (AMD EPYC, Intel Xeon).", "r²SCAN response to a field in VASP, 4 runs (98 to 100 atoms): 386 to 1,027 s each on 16 vCPUs (AMD EPYC, Intel Xeon).", "r²SCAN+rVV10 force constants in VASP, 4 runs (98 to 100 atoms): 380 to 631 s each on 16 vCPUs (AMD EPYC).", "r²SCAN+rVV10 elastic constants in VASP, 6 runs (98 to 100 atoms): 502 to 1,014 s each on 16 vCPUs (AMD EPYC, Intel Xeon).", "HSE06 levels in VASP, 4 runs (98 to 100 atoms): 81 to 133 s each on 16 vCPUs (AMD EPYC, Intel Xeon).", "r²SCAN optical spectrum in VASP, 4 runs (98 to 100 atoms): 279 to 553 s each on 16 vCPUs (AMD EPYC)."]}